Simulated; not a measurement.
{"formula": "Li3Np3TiS8", "space_group": "R-3m", "property": "magnetic ground state among collinear orders", "method": {"name": "r²SCAN", "program": "dft", "known_error": "On compounds of Ce, Yb and the actinides in our tests, it told rightly whether a magnet has a net moment or is an antiferromagnet in 29 of 41, and gave moments to 30 of 43 that have no magnetic order."}, "notes": ["The moments are spins alone, and a site's is that within a sphere whose radius is about 0.4 of its atom's shortest bond.", "A label such as S1 counts that element's sites, in the structure's order.", "The values with spin–orbit coupling rest on a further run, with no atom moved and the spins started along c. All the others leave it out. A small change in an actinide's spin doesn't show that the coupling matters little.", "The polarisation is averaged over about 0.1 eV.", "A partly filled 5f shell has several states in r²SCAN, and a calculation can end in one that is up to 0.1 eV per atom above the lowest, with another gap and another ranking of the magnetic orders.", "The moments on neptunium are the spins alone, without the orbital moment, which opposes the spin and is usually as large or larger. The real moments on neptunium, and their order, may be quite different, or they may vanish.", "r²SCAN can give a metal moments that are too large, or that the real one lacks, and can choose the wrong order."], "caution": "Some of these results are doubtful; see the notes after them.", "structure": {"cell": {"a": 7.849, "c": 18.296}, "sites": [["Li", "9d", 0.5, 0, 0.5], ["Np", "9e", 0.5, 0, 0], ["Ti", "3a", 0, 0, 0], ["S", "6c", 0, 0, 0.2473], ["S", "18h", 0.1506, 0.8494, 0.0784]], "relaxed_in": "r²SCAN", "starting_structure": "a calculated one from the Alexandria database"}, "values": {"magnetic_order": "ferromagnetic", "kind_of_order_is_decided_in_this_method": false, "net_moment_μB_per_formula_unit": 12.0, "magnetisation_T": 0.43, "site_moments_μB": {"Np": 3.52, "Ti": 0.41, "S1": -0.05, "S2": -0.04}, "spin_polarisation_at_fermi_level_percent": 100, "whole_band_gap_of_the_insulating_spin_eV": 2.27, "with_spin_orbit": {"sizes_of_spin_moments_μB": {"Np": 3.35, "Ti": 0.46}, "net_spin_moment_μB_per_formula_unit": 11.62}, "without_it_on_the_same_k_points": {"sizes_of_spin_moments_μB": {"Np": 3.51, "Ti": 0.41}, "net_spin_moment_μB_per_formula_unit": 12.0}, "list_of_orders": [{"order": "parallel spins", "energy_meV_per_magnetic_atom": 0}, {"order": "spins opposed in none of the Np–Np pairs at 3.92 Å, none of the Np–Ti pairs at 3.92 Å and all of the Np–Np pairs at 6.51 Å", "energy_meV_per_magnetic_atom": 0.3}, {"order": "spins opposed in 2/3 of the Np–Np pairs at 3.92 Å, 1/3 of the Np–Ti pairs at 3.92 Å and 2/3 of the Np–Np pairs at 6.51 Å (0.2 μB on Ti)", "energy_meV_per_magnetic_atom": 21}]}, "ground_state": {"method": "r²SCAN", "program": "dft", "energy_above_hull_meV_per_atom": 39}, "notes_on_the_results": {"notes": ["By their coarse meshes of k-points, the list's energies can be several meV off.", "The magnetic order is undecided, since the lowest states are too close to rank with confidence. One of them has opposed spins and no net moment, and the values are for another.", "This is the lowest state found from nine collinear starts. The list's distances and energies, per Np or Ti atom, are from rougher runs with fewer k-points, on the structure relaxed from parallel spins. With the full k-points, and relaxed only where that promised a gain, the best other state lies 0.4 meV per Np or Ti atom higher. The list leaves out further states, from +40 up.", "The Ti ions lie on a symmetry axis and, by a rough count from the net moment, may have their d level partly filled, and no run started from a Jahn–Teller distortion that alternates from ion to ion. So r²SCAN could have missed a gap that needs such a distortion, or an order of the orbitals or charges.", "It is a half-metal, with its gap in the minority spin. r²SCAN puts the filled 5f levels of neptunium too high and the empty ones too low, which can close a gap, and then makes its magnetic order and spin polarisation unreliable.", "The ground state's bands, in r²SCAN, touch or overlap only slightly, and that functional can close a real gap.", "Spin–orbit coupling takes the ground state's density of states at the Fermi level from 0.10 to 0.13 per eV per atom."]}}